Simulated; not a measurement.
{"formula": "Au5InSi", "space_group": "P4/mmm", "property": "Mössbauer parameters", "of": {"nucleus": "197Au"}, "method": {"name": "r²SCAN", "program": "dft", "known_error": "Those of linear gold(I) were 11 to 38% too small, and those of square-planar gold(III) up to 1.9 mm/s off, most of all where the measured one is near zero."}, "notes": ["Spin–orbit coupling is left out, which can move the gradients at and beside Au and In. In our tests it moved some heavy elements' by next to nothing, and Bi's in Bi₂Se₃ by over half."], "structure": {"cell": {"a": 4.277, "c": 6.937}, "sites": [["Au", "1a", 0, 0, 0], ["Au", "4i", 0, 0.5, 0.2933], ["In", "1c", 0.5, 0.5, 0], ["Si", "1b", 0, 0, 0.5]], "relaxed_in": "r²SCAN", "starting_structure": "a calculated one from the Alexandria database"}, "values": {"sites": {"Au1": {"isomer_shift_mm_per_s": null, "quadrupole_splitting_mm_per_s": -0.29, "Vzz_1e21_V_per_m2": -2.77, "asymmetry": 0, "Vzz_axis": "along c"}, "Au2": {"isomer_shift_mm_per_s": null, "quadrupole_splitting_mm_per_s": 0.41, "Vzz_1e21_V_per_m2": 3.73, "asymmetry": 0.49, "Vzz_axis": "at right angles to c"}}}, "ground_state": {"method": "r²SCAN", "program": "dft", "energy_above_hull_meV_per_atom": 27, "magnetic_order": "none"}, "notes_on_the_results": {"notes": ["The parameters are for atoms at rest. Velocities are for the γ ray of 77.3 keV. The splitting has the sign of eQVzz, for the ground level's tabulated quadrupole moment Q of +547 mb (Stone, IAEA, INDC(NDS)-0833, 2021). A site's number counts its element's sites in the structure's order.", "At Au1 the isomer shift comes out as −0.15 mm/s.", "At Au2 the isomer shift comes out as +1.24 mm/s.", "By Löwdin's projections in the DFT code, Au1's d orbitals hold 9.72 electrons, and dxy + dx²−y² − (dxz + dyz)/2 − dz² is −0.01, with z along the axis of Vzz; Au2's d orbitals hold 9.67 electrons, and dxy + dx²−y² − (dxz + dyz)/2 − dz² is −0.10, with z along the axis of Vzz. These counts move charge from anions to cations, so they compare only between sites with like neighbours, and to about 0.03 electron. A positive imbalance makes Vzz more positive, but uneven p orbitals, which aren't counted, often outweigh it.", "The isomer shift is against a source in Pt, from the density at the nucleus by a straight line that is fitted to the measured shifts of 12 sites. It misses those by nearly a fifth of their range, so the shift isn't given as a value."]}, "run_times": {"this_property": ["r²SCAN single point with electric field gradients (7 atoms, 3,072 k-points): 30 s on 4 vCPUs (Intel Xeon).", "r²SCAN single point with electric field gradients on a coarser k-mesh as a check (7 atoms, 1,452 k-points): 18 s on 4 vCPUs (Intel Xeon).", "r²SCAN single point (7 atoms, 640 k-points): 16 s on 4 vCPUs (AMD EPYC).", "Together these used 4.3 vCPU-minutes."]}}